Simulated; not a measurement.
{"formula": "Ho2SiO4S", "space_group": "Pbcm", "property": "large polarons", "method": {"name": "r²SCAN, by Fröhlich's model and Feynman's solution of it, from the band masses, the Born charges and the vibrations at Γ", "program": "our DFT code", "known_error": "In our tests on six simple semiconductors and halides, the electrons' coupling lay within 20% of the value that follows from measurements in five (listed by Devreese, arXiv:cond-mat/0004497) and was half of it in CuCl (whose measured phonon we took from memory), and holes, edges of d or f bands and compounds of Pb, Bi or Po weren't tested; none of those tests used our PAW files with 4f in the core."}, "notes": ["With 4f held in the core, the band edges are those of the other electrons, and the real crystal may have a 4f level between them.", "Masses are in electron masses, at the polar phonons' energy from each band edge, and α is the Fröhlich coupling. The model leaves out short-range forces, which can trap a carrier whatever its α.", "Here k is in the reciprocal vectors of the cell that is given.", "The remaining notes are on the crystal's structure and ground state.", "Ho is calculated as trivalent, with its 4f electrons held in the core, so their moment and levels are left out. Its PAW file is pslibrary's, regenerated with an added f projector that was set by agreement with VASP.", "The gap in r²SCAN is usually too narrow, but the 4f levels that are left out, above all Pr's and Tb's, can really lie inside a wide gap, and make the real one narrower still."], "values": {"electron_frohlich_coupling": 2.27, "electron_polaron_binding_meV": 117, "electron_polaron_mass_m_e": 0.92, "hole_frohlich_coupling": 3.57, "hole_polaron_binding_meV": 190, "hole_polaron_mass_m_e": null, "mean_longitudinal_polar_phonon_meV": 50}, "structure": {"cell": {"a": 6.016, "b": 6.866, "c": 10.594}, "sites": [["Ho", "4c", 0.1129, 0.25, 0], ["Ho", "4d", 0.3482, 0.528, 0.25], ["Si", "4c", 0.6182, 0.25, 0], ["O", "8e", 0.2182, 0.5669, 0.0294], ["O", "8e", 0.455, 0.2395, 0.6224], ["S", "4d", 0.0384, 0.8295, 0.25]], "relaxed_in": "r²SCAN", "starting_structure": "a measured one from the Crystallography Open Database"}, "ground_state": {"method": "r²SCAN", "program": "our DFT code", "energy_above_hull_meV_per_atom": 0, "magnetic_order_without_4f_moments": "none"}, "notes_on_the_results": {"notes": ["ε∞ is 4.30 and ε₀ is 15.7, and 1/ε∞ − 1/ε₀, as a mean over directions, is 0.168. The longitudinal polar modes that screen most lie between 27 and 122 meV. One mean stands for them only roughly.", "Electrons, at Γ: the conductivity mass is 0.54, and α uses ⟨√m⟩² = 0.61. Summed over the polar modes, α is 2.27, and with a mean phonon of 50 meV the length √(ħ/2mω) is 11.1 Å. The polaron is bound by 117 meV, and its mass is 0.92. With the band's anisotropy, the coupling is taken to add to the polaron's mass as α = 2.64 would in a round band. By direction and band, the masses run from about 0.28 to 1.2 or more, so one mass stands for them only roughly. Another valley at the zone-boundary point k = (0.5, 0, 0), 0.12 eV further from the gap, is left out.", "Holes, at the zone-boundary point k = (0.5, 0, 0): the conductivity mass is 0.90, and α uses ⟨√m⟩² = 1.5. Summed over the polar modes, α is 3.57, and with a mean phonon of 51 meV the length √(ħ/2mω) is 7.0 Å. The polaron is bound by 190 meV, and its mass is 6.0. With the band's anisotropy, the coupling is taken to add to the polaron's mass as α = 5.97 would in a round band. By direction and band, the masses run from about 0.32 to 8.9 or more, so one mass stands for them only roughly. The polaron's mass counts as no value, since at so strong a coupling it rises steeply with any error in α, and the carrier may trap itself. At 0.52 Å⁻¹ from this edge the band is still within 0.04 eV of it, where even the heaviest fitted mass would put it 0.12 eV away. So the band is flatter along that way than the model takes it to be, or has another valley there, and these carriers' values are rough."]}, "run_times": {"this_property": ["Our DFT code, r²SCAN DFPT Γ-point phonons, permittivity and Born charges with their ground state (32 atoms, 24 k-points, 192-point k-mesh for the field's response in a reduced basis): 12 min on 16 vCPUs (AMD EPYC).", "Our DFT code, r²SCAN single point with band energies, 4 runs (32 atoms, 24 k-points): from 11 s (bands at 14 k-points) to 19 s (bands at 56 k-points) on 16 vCPUs (AMD EPYC), summing to 61 s.", "Our DFT code, r²SCAN single point with band energies (32 atoms, 24 k-points, bands at 10 k-points): 22 s on 4 vCPUs (AMD EPYC).", "Together these used 3.5 vCPU-hours."]}}